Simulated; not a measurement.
{"reaction": "Rh(CO)3 → Rh(CO)2 + CO", "what": "Loss of CO from tricarbonylrhodium as a neutral molecule, in the gas", "ligands": {"CO": "carbonyl"}, "about": "Each species is calculated as one uncharged molecule in vacuum, in its lowest form found, whatever its form in a real solid, liquid or vapour. Molecules are chosen to fill series, and some have never been made.", "series": ["Loss of CO from M(CO)3 as a neutral molecule, in the gas"], "method": {"program": "The DFT code, in Gaussian basis sets, with all electrons and scalar relativity (X2C).", "structures": "Shapes, conformers and spins were searched with the learned potential OrbMol-v2. The lowest few of each spin were then relaxed in PBE0-D3(BJ), which also gave the harmonic vibrations. That used x2c-TZVPPall on C and H, and the energies' basis on other atoms.", "energies": "Single points on those structures, each with a search for lower electronic states, in x2c-TZVPPall (quadruple zeta from K on) with added diffuse functions, and with no counterpoise correction. Open shells are unrestricted, and so is a singlet where that lowers it. Each species has the spin that is lowest in ωB97M-V, which is the main method. ωB97M(2) is a double hybrid. Its second-order term can fail badly for a partly filled d shell, above all in the first row.", "CCSD(T)": "On restricted Hartree–Fock orbitals, in x2c-TZVPPall, plus MP2's change on going to x2c-QZVPPall with added diffuse functions. Hf to Hg instead have cc-pwCVTZ-PP and cc-pwCVQZ-PP, with core potentials. The valence is correlated, with any shells just under it, and the rest is frozen. It isn't extrapolated to a complete basis.", "thermal_terms": "An ideal gas at 1 bar, of rigid rotors with PBE0-D3(BJ)'s unscaled harmonic vibrations. The entropy of modes under about 100 cm⁻¹ is damped by Grimme's formula. Only one conformer counts, so entropies and free energies of floppy molecules are rough. All the methods share these terms, and the spin–orbit shift.", "charges_and_bond_orders": "Intrinsic charges and spin populations come from the DFT code's own form of intrinsic atomic orbitals, and bond orders are Wiberg–Mayer indices in similar orbitals.", "spin_orbit_coupling": "Its shift is that of self-consistent two-component PBE0, in a triple-zeta basis with spin–orbit core potentials on heavy atoms. A light degenerate radical has its first-order lowering instead, and a free F, Cl or Br atom has its hydride's shift plus that lowering (an atom's from the DFT code's built-in PBE atom)."}, "check_against_measurements": "This reaction counts as unchecked, as the check had too few cases like it. On 25 measured binding enthalpies of neutral ligands (mostly CO on transition metals, and amines and ethers on group 13), ωB97M-V is off by a mean of 13 kJ/mol (12%), and misses the marks that were set beforehand.", "check_of_the_search": "Of 139 random reactions that were searched again, with 2.5 times the effort and other random starts, 0 of 263 species and 2 of 32 saddles came out over 4 kJ/mol lower. The largest fall in a barrier was 41 kJ/mol (13%). The reaction enthalpies moved by a mean of 0.1 kJ/mol (0.04%). That leaves out 1 whose repeat hadn't ended.", "products_less_reactants": {"enthalpy_at_298_K_kJ_per_mol": {"ωB97M-V": 123.0, "PBE0-D3(BJ)": 142.3, "r²SCAN-D4": 154.8, "ωB97M(2)": 139.8, "CCSD(T)": 131.2}, "agreement": "The 5 values agree on its sign. They span 32 kJ/mol, or 26% of ωB97M-V's.", "its_parts_kJ_per_mol": {"ωB97M-V electronic energy": 128.7, "spin–orbit shift": -0.1, "PBE0-D3(BJ) zero-point energy": -7.3, "heating to 298 K": 1.7}, "PBE0-D3(BJ)_entropy_at_298_K_J_per_mol_K": 144, "ωB97M-V_Gibbs_energy_at_1_bar_kJ_per_mol": {"298 K": 80, "500 K": 49, "700 K": 19}, "D3(BJ)_dispersion's_part_of_PBE0's_value_kJ_per_mol": 4.3}, "the_broken_bond_in_PBE0-D3(BJ)": {"ligand": "CO", "distances_Å": {"Rh–C": 1.935}, "bond_order": 0.8, "relaxed_force_constant_N_per_m": 206, "ligand's_intrinsic_charge_e": -0.08, "ligand's_Bader_charge_e": -0.13, "electronic_energy_to_part_the_unrelaxed_fragments_kJ_per_mol": 159, "their_relaxation_afterwards_kJ_per_mol": {"the rest": -10, "the ligand": -1}}, "ceilings_on_the_rate": {"method": "A rough ceiling, as no path was searched: the equilibrium constant, times the rate at which the two products would rejoin if every collision of hard spheres 5 Å across did so, and at most kT/h. A barrier to rejoining, a change of spin or the need to line up makes the real rate lower, perhaps by powers of ten. It's the forward rate alone, in the high-pressure limit, so a small molecule at a reactor's pressure can be far slower, and a surface far faster. The rates aren't checked against measurements, and an error of 10 kJ/mol changes one 8-fold at 300 °C. The methods share their entropies, whose error can be tenfold too, and isn't in the spread.", "200 °C": {"log10_of_the_rate_per_s": {"ωB97M-V": 4.0, "PBE0-D3(BJ)": 1.8, "r²SCAN-D4": 0.5, "ωB97M(2)": 2.1, "CCSD(T)": 3.1}, "spread_across_methods_in_powers_of_ten": 3.5, "in_ωB97M-V": {"set_by": "the products' parting", "ΔH_kJ_per_mol": 121, "log10_of_the_prefactor_of_exp(−ΔH/RT)_per_s": 17.4}}, "300 °C": {"log10_of_the_rate_per_s": {"ωB97M-V": 6.3, "PBE0-D3(BJ)": 4.6, "r²SCAN-D4": 3.4, "ωB97M(2)": 4.8, "CCSD(T)": 5.6}, "spread_across_methods_in_powers_of_ten": 2.9, "in_ωB97M-V": {"set_by": "the products' parting", "ΔH_kJ_per_mol": 120, "log10_of_the_prefactor_of_exp(−ΔH/RT)_per_s": 17.3}}, "400 °C": {"log10_of_the_rate_per_s": {"ωB97M-V": 8.0, "PBE0-D3(BJ)": 6.5, "r²SCAN-D4": 5.5, "ωB97M(2)": 6.7, "CCSD(T)": 7.4}, "spread_across_methods_in_powers_of_ten": 2.5, "in_ωB97M-V": {"set_by": "the products' parting", "ΔH_kJ_per_mol": 119, "log10_of_the_prefactor_of_exp(−ΔH/RT)_per_s": 17.3}}}, "species": [{"species": "Rh(CO)3", "name": "tricarbonylrhodium", "formula": "C3O3Rh", "spin": "doublet", "⟨S²⟩_in_ωB97M-V": 0.755, "starts_relaxed": {"by the learned potential": 16, "by DFT, until clearly higher": 5}, "in_PBE0-D3(BJ)": {"bonds_to_the_centre": [{"ligand": "CO", "count": 2, "distances_Å": {"Rh–C": 1.935}, "bond_order": 0.8, "relaxed_force_constant_N_per_m": 206, "ligand's_intrinsic_charge_e": -0.08}, {"ligand": "CO", "count": 1, "distances_Å": {"Rh–C": 1.863}, "bond_order": 0.96, "relaxed_force_constant_N_per_m": 273, "ligand's_intrinsic_charge_e": -0.06}], "angles_degrees": {"C–Rh–C": [97, 165]}, "centre's_charge_e": {"intrinsic": 0.23, "Bader": 0.35}, "centre's_intrinsic_spin_population": 0.51, "dipole_moment_D": 0.52, "highest_filled_level_eV": -6.13, "orbital_gap_eV": 2.84, "zero_point_energy_kJ_per_mol": 60.7, "entropy_at_298_K_J_per_mol_K": 379, "strongest_harmonic_infrared_bands_[cm⁻¹,km/mol]": [[398, 69], [471, 41], [522, 52], [2106, 1930], [2118, 750]], "atoms_Å": "Rh 0.000 0.000 0.000; C 0.582 -1.647 -0.833; O 0.874 -2.673 -1.221; C -0.375 1.849 0.430; O -0.649 2.891 0.788; C -0.773 -0.759 1.516; O -1.245 -1.223 2.441"}}, {"species": "Rh(CO)2", "name": "dicarbonylrhodium", "formula": "C2O2Rh", "spin": "doublet", "⟨S²⟩_in_ωB97M-V": 0.756, "starts_relaxed": {"by the learned potential": 16, "by DFT, until clearly higher": 6}, "in_PBE0-D3(BJ)": {"bonds_to_the_centre": [{"ligand": "CO", "count": 2, "distances_Å": {"Rh–C": 1.852}, "bond_order": 1.1, "relaxed_force_constant_N_per_m": 277, "ligand's_intrinsic_charge_e": -0.1}], "angles_degrees": {"C–Rh–C": [100]}, "centre's_charge_e": {"intrinsic": 0.19, "Bader": 0.28}, "centre's_intrinsic_spin_population": 0.61, "dipole_moment_D": 2.75, "highest_filled_level_eV": -6.34, "orbital_gap_eV": 3.27, "zero_point_energy_kJ_per_mol": 40.0, "entropy_at_298_K_J_per_mol_K": 326, "strongest_harmonic_infrared_bands_[cm⁻¹,km/mol]": [[301, 4], [458, 61], [483, 5], [2065, 1310], [2124, 434]], "atoms_Å": "Rh 0.000 0.000 0.000; C 1.160 1.246 -0.731; O 1.948 2.029 -0.992; C 0.567 0.034 1.763; O 1.051 0.195 2.785"}}, {"species": "CO", "name": "carbon monoxide", "formula": "CO", "smiles": "[C-]#[O+]", "spin": "singlet"}], "run_times": ["search over shapes, conformers and spins, with the learned potential OrbMol-v2, 3 runs (2 to 7 atoms): 11 to 32 s each on 4 vCPUs (AMD EPYC, Intel Xeon).", "PBE0-D3(BJ) relaxations and vibrations, in the DFT code, 3 runs (2 to 7 atoms): 6 to 784 s each on 4 vCPUs (AMD EPYC).", "single points in four functionals, with PBE0's charges and bond orders, in the DFT code, 3 runs (2 to 7 atoms): 9 to 95 s each on 4 vCPUs (AMD EPYC).", "PBE0 single points without and with spin–orbit coupling, in the DFT code, 3 runs (2 to 7 atoms): 3 to 39 s each on 4 vCPUs (AMD EPYC).", "CCSD(T) in a triple-zeta basis, and MP2 in a quadruple-zeta one, in the DFT code (7 atoms): 265 s on 16 vCPUs (AMD EPYC).", "CCSD(T) in a triple-zeta basis, and MP2 in a quadruple-zeta one, in the DFT code (5 atoms): 133 s on 8 vCPUs (AMD EPYC).", "CCSD(T) in a triple-zeta basis, and MP2 in a quadruple-zeta one, in the DFT code (2 atoms): 3 s on 4 vCPUs (AMD EPYC).", "PBE0-D3(BJ) single points of the two unrelaxed fragments, in the DFT code (5 atoms): 9 s on 4 vCPUs (AMD EPYC)."]}